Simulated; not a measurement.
{"material": "amorphous Al₀.₅Si₀.₅O₁.₂₇N₀.₃₂ on GaN", "family": "amorphous insulators on GaN and silicon carbide", "design": {"channel": "GaN", "host": "Al", "guest": "Si", "share": 0.5, "nitrogen": 0.2}, "what": "one periodic stack of amorphous Al₀.₅Si₀.₅O₁.₂₇N₀.₃₂ and GaN(0001), with two interfaces", "formula": "Al25Ga120H18N137O71Si25", "method": "Quenched from the melt with the learned potential PET-MAD, and partly relaxed in r²SCAN with the channel's inner planes held. The barriers use this stack's line-up, HSE06 edges for the channel, and dielectric-dependent PBE0 edges for the vibrating glass. The channel is two mirrored halves, whose backs are capped with hydrogen and face each other across a gap.", "check_against_measurements": {"summary": "Barriers for holes were compared with 18 photoemission values from three groups, mostly of simple oxides on GaN. A change of insulator within one group's values was 0.63 eV off, against 1.03 eV for predicting no change, but among the metal oxides alone it was hardly better than predicting no change. Barriers for electrons failed the same check (1.6 eV off, no better than no change), and oxynitrides, the interface's own dipole and the other properties are unchecked.", "properties": {"barrier for holes": {"bar": "missed, with an error in a change of 0.63 eV, where 0.5 was allowed and predicting no change gives 1.03", "least_change_taken_as_resolved": "0.65 eV"}}, "failed": {"barrier for electrons": "an error in a change of 1.63 eV, against a bar of 0.50 and 1.60 for predicting no change"}}, "known_limit": "Against 12 measured cases on GaN and SiC, ten of this method's conduction edges were within about 0.8 eV, as often high as low. MgO's was about 3 eV too low, and that of an oxide of Al and Ti 1.5 eV too high. So a change in the barrier for electrons between insulators was no better than predicting none.", "caveats": ["By our own rule, a cell is partly crystallised if its cations' strongest Bragg peak is over half a perfect crystal's. Glassy ones have 0.15 to 0.4 of it, and some lie between.", "The hybrid's gaps of these glasses can miss those of real films by about 2 eV either way. Silica's is 9.9 eV against a measured 8.9 (Afanas'ev and Stesmans, 2000), and MgO's barriers on GaN are 2.3 eV for holes and 0.1 for electrons, against a measured 1.2 and 2.8 (Supardan and colleagues, 2019)."], "against_photoemission": "This very pair wasn't compared. In the check's Al₂O₃ on GaN, the insulator's conduction edge over the channel's valence edge is 0.13 eV above the median of 3 series of measurements (whose values span 0.8 eV), and the barrier for holes is within 0.1 eV of the median of 2 series of measurements (whose values span 0.8 eV). In the check's Al₀.₆₄Ti₀.₃₆O₁.₆₈ on GaN, the insulator's conduction edge over the channel's valence edge is 1.55 eV above one group's measured value, and the barrier for holes is 0.66 eV above one group's measured value. In the check's SiO₂ on GaN, the barrier for holes is within 0.1 eV of the median of 2 series of measurements (whose values span 1.2 eV). Nitrogen moves the valence edge, and this design may miss by another amount.", "quench_ps": 13.8, "partly_crystallised": false, "strongest_bragg_peak_of_the_cations": 0.177, "barriers_ev": {"electrons": 4.062, "holes": -0.323}, "r2scan_gap_at_one_k_point_ev": 0.168, "largest_force_left_ev_angstrom": 0.076, "structure_from_learned_potential": {"lattice_angstrom": [[9.567, 5.524, 0.0], [-9.567, 5.524, 0.0], [0.0, 0.0, 47.858]], "sites_fractional": [["Ga", 0.0082, 0.4976, 0.5832], ["Ga", 0.1644, 0.8348, 0.5806], ["Ga", 0.9914, 0.0158, 0.5883], ["Ga", 0.1586, 0.3339, 0.5893], ["Ga", 0.3515, 0.6658, 0.5891], ["Ga", 0.3382, 0.174, 0.5866], ["Ga", 0.4981, 0.5065, 0.5868], ["Ga", 0.6422, 0.8176, 0.5874], ["Ga", 0.4987, 0.9963, 0.587], ["Ga", 0.6704, 0.3352, 0.5812], ["Ga", 0.8261, 0.669, 0.5882], ["Ga", 0.8452, 0.1571, 0.5879], ["N", 0.1731, 0.6695, 0.5758], ["N", 0.3329, 0.003, 0.574], ["N", 0.1706, 0.1712, 0.5742], ["N", 0.329, 0.4938, 0.572], ["N", 0.4927, 0.8403, 0.5697], ["N", 0.5048, 0.3338, 0.572], ["N", 0.6651, 0.6638, 0.5719], ["N", 0.8147, 0.9819, 0.5718], ["N", 0.6734, 0.1666, 0.5765], ["N", 0.8406, 0.5047, 0.5748], ["N", 0.9979, 0.8405, 0.5762], ["N", 0.9956, 0.3304, 0.5716], ["Ga", 0.1701, 0.6665, 0.5319], ["Ga", 0.3357, 0.0023, 0.5318], ["Ga", 0.1674, 0.1684, 0.5329], ["Ga", 0.3329, 0.4991, 0.5324], ["Ga", 0.5, 0.8337, 0.5311], ["Ga", 0.4993, 0.3343, 0.5314], ["Ga", 0.6653, 0.6668, 0.5321], ["Ga", 0.8297, 0.9965, 0.5321], ["Ga", 0.6679, 0.1644, 0.5325], ["Ga", 0.8347, 0.5019, 0.5316], ["Ga", 0.9974, 0.835, 0.5324], ["Ga", 0.0001, 0.3317, 0.5314], ["N", 0.0, 0.5, 0.5186], ["N", 0.1667, 0.8333, 0.5186], ["N", 0.0, 0.0, 0.5186], ["N", 0.1667, 0.3333, 0.5186], ["N", 0.3333, 0.6667, 0.5186], ["N", 0.3333, 0.1667, 0.5186], ["N", 0.5, 0.5, 0.5186], ["N", 0.6667, 0.8333, 0.5186], ["N", 0.5, 0.0, 0.5186], ["N", 0.6667, 0.3333, 0.5186], ["N", 0.8333, 0.6667, 0.5186], ["N", 0.8333, 0.1667, 0.5186], ["Ga", 0.0, 0.5, 0.4777], ["Ga", 0.1667, 0.8333, 0.4777], ["Ga", 0.0, 0.0, 0.4777], ["Ga", 0.1667, 0.3333, 0.4777], ["Ga", 0.3333, 0.6667, 0.4777], ["Ga", 0.3333, 0.1667, 0.4777], ["Ga", 0.5, 0.5, 0.4777], ["Ga", 0.6667, 0.8333, 0.4777], ["Ga", 0.5, 0.0, 0.4777], ["Ga", 0.6667, 0.3333, 0.4777], ["Ga", 0.8333, 0.6667, 0.4777], ["Ga", 0.8333, 0.1667, 0.4777], ["N", 0.1667, 0.6667, 0.4644], ["N", 0.3333, 1.0, 0.4644], ["N", 0.1667, 0.1667, 0.4644], ["N", 0.3333, 0.5, 0.4644], ["N", 0.5, 0.8333, 0.4644], ["N", 0.5, 0.3333, 0.4644], ["N", 0.6667, 0.6667, 0.4644], ["N", 0.8333, 1.0, 0.4644], ["N", 0.6667, 0.1667, 0.4644], ["N", 0.8333, 0.5, 0.4644], ["N", 0.0, 0.8333, 0.4644], ["N", 1.0, 0.3333, 0.4644], ["Ga", 0.1667, 0.6667, 0.4235], ["Ga", 0.3333, 1.0, 0.4235], ["Ga", 0.1667, 0.1667, 0.4235], ["Ga", 0.3333, 0.5, 0.4235], ["Ga", 0.5, 0.8333, 0.4235], ["Ga", 0.5, 0.3333, 0.4235], ["Ga", 0.6667, 0.6667, 0.4235], ["Ga", 0.8333, 1.0, 0.4235], ["Ga", 0.6667, 0.1667, 0.4235], ["Ga", 0.8333, 0.5, 0.4235], ["Ga", 0.0, 0.8333, 0.4235], ["Ga", 1.0, 0.3333, 0.4235], ["N", 0.0, 0.5, 0.4101], ["N", 0.1667, 0.8333, 0.4101], ["N", 0.0, 0.0, 0.4101], ["N", 0.1667, 0.3333, 0.4101], ["N", 0.3333, 0.6667, 0.4101], ["N", 0.3333, 0.1667, 0.4101], ["N", 0.5, 0.5, 0.4101], ["N", 0.6667, 0.8333, 0.4101], ["N", 0.5, 0.0, 0.4101], ["N", 0.6667, 0.3333, 0.4101], ["N", 0.8333, 0.6667, 0.4101], ["N", 0.8333, 0.1667, 0.4101], ["Ga", 0.0, 0.5, 0.3692], ["Ga", 0.1667, 0.8333, 0.3692], ["Ga", 0.0, 0.0, 0.3692], ["Ga", 0.1667, 0.3333, 0.3692], ["Ga", 0.3333, 0.6667, 0.3692], ["Ga", 0.3333, 0.1667, 0.3692], ["Ga", 0.5, 0.5, 0.3692], ["Ga", 0.6667, 0.8333, 0.3692], ["Ga", 0.5, 0.0, 0.3692], ["Ga", 0.6667, 0.3333, 0.3692], ["Ga", 0.8333, 0.6667, 0.3692], ["Ga", 0.8333, 0.1667, 0.3692], ["N", 0.1667, 0.6667, 0.3558], ["N", 0.3333, 1.0, 0.3558], ["N", 0.1667, 0.1667, 0.3558], ["N", 0.3333, 0.5, 0.3558], ["N", 0.5, 0.8333, 0.3558], ["N", 0.5, 0.3333, 0.3558], ["N", 0.6667, 0.6667, 0.3558], ["N", 0.8333, 1.0, 0.3558], ["N", 0.6667, 0.1667, 0.3558], ["N", 0.8333, 0.5, 0.3558], ["N", 0.0, 0.8333, 0.3558], ["N", 1.0, 0.3333, 0.3558], ["H", 0.3333, 1.0, 0.3345], ["H", 0.1667, 0.1667, 0.3345], ["H", 0.3333, 0.5, 0.3345], ["H", 0.5, 0.8333, 0.3345], ["H", 0.6667, 0.6667, 0.3345], ["H", 0.6667, 0.1667, 0.3345], ["H", 0.8333, 0.5, 0.3345], ["H", 0.0, 0.8333, 0.3345], ["H", 1.0, 0.3333, 0.3345], ["Ga", 0.0088, 0.5099, 0.9959], ["Ga", 0.1752, 0.8389, 0.0012], ["Ga", 0.0024, 1.0, 0.9992], ["Ga", 0.1666, 0.335, 0.9983], ["Ga", 0.3323, 0.6664, 0.0056], ["Ga", 0.3341, 0.1737, 0.001], ["Ga", 0.5014, 0.5, 0.9988], ["Ga", 0.6719, 0.8365, 0.0058], ["Ga", 0.5021, 0.0106, 0.0018], ["Ga", 0.6687, 0.3389, 0.0049], ["Ga", 0.8359, 0.6707, 0.0034], ["Ga", 0.8312, 0.1732, 0.999], ["N", 0.1702, 0.6715, 0.0147], ["N", 0.3358, 0.0046, 0.0148], ["N", 0.1626, 0.1693, 0.0132], ["N", 0.3345, 0.5014, 0.0134], ["N", 0.5021, 0.8382, 0.0112], ["N", 0.5001, 0.3355, 0.0156], ["N", 0.6656, 0.6689, 0.0151], ["N", 0.8354, 0.007, 0.0128], ["N", 0.6681, 0.1698, 0.0154], ["N", 0.8424, 0.5057, 0.0137], ["N", 0.007, 0.8363, 0.0138], ["N", 0.0009, 0.3388, 0.0112], ["Ga", 0.1649, 0.6665, 0.0552], ["Ga", 0.3331, 0.0009, 0.0549], ["Ga", 0.166, 0.1672, 0.054], ["Ga", 0.3333, 0.498, 0.0546], ["Ga", 0.5001, 0.8347, 0.0554], ["Ga", 0.4993, 0.333, 0.0553], ["Ga", 0.6656, 0.665, 0.0556], ["Ga", 0.8359, 0.0031, 0.0545], ["Ga", 0.6676, 0.1671, 0.0554], ["Ga", 0.836, 0.5009, 0.0546], ["Ga", 0.0017, 0.8345, 0.0546], ["Ga", 0.0006, 0.3349, 0.0529], ["N", 0.0, 0.5, 0.0676], ["N", 0.1667, 0.8333, 0.0676], ["N", 0.0, 0.0, 0.0676], ["N", 0.1667, 0.3333, 0.0676], ["N", 0.3333, 0.6667, 0.0676], ["N", 0.3333, 0.1667, 0.0676], ["N", 0.5, 0.5, 0.0676], ["N", 0.6667, 0.8333, 0.0676], ["N", 0.5, 0.0, 0.0676], ["N", 0.6667, 0.3333, 0.0676], ["N", 0.8333, 0.6667, 0.0676], ["N", 0.8333, 0.1667, 0.0676], ["Ga", 0.0, 0.5, 0.1085], ["Ga", 0.1667, 0.8333, 0.1085], ["Ga", 0.0, 0.0, 0.1085], ["Ga", 0.1667, 0.3333, 0.1085], ["Ga", 0.3333, 0.6667, 0.1085], ["Ga", 0.3333, 0.1667, 0.1085], ["Ga", 0.5, 0.5, 0.1085], ["Ga", 0.6667, 0.8333, 0.1085], ["Ga", 0.5, 0.0, 0.1085], ["Ga", 0.6667, 0.3333, 0.1085], ["Ga", 0.8333, 0.6667, 0.1085], ["Ga", 0.8333, 0.1667, 0.1085], ["N", 0.1667, 0.6667, 0.1219], ["N", 0.3333, 1.0, 0.1219], ["N", 0.1667, 0.1667, 0.1219], ["N", 0.3333, 0.5, 0.1219], ["N", 0.5, 0.8333, 0.1219], ["N", 0.5, 0.3333, 0.1219], ["N", 0.6667, 0.6667, 0.1219], ["N", 0.8333, 1.0, 0.1219], ["N", 0.6667, 0.1667, 0.1219], ["N", 0.8333, 0.5, 0.1219], ["N", 0.0, 0.8333, 0.1219], ["N", 1.0, 0.3333, 0.1219], ["Ga", 0.1667, 0.6667, 0.1628], ["Ga", 0.3333, 1.0, 0.1628], ["Ga", 0.1667, 0.1667, 0.1628], ["Ga", 0.3333, 0.5, 0.1628], ["Ga", 0.5, 0.8333, 0.1628], ["Ga", 0.5, 0.3333, 0.1628], ["Ga", 0.6667, 0.6667, 0.1628], ["Ga", 0.8333, 1.0, 0.1628], ["Ga", 0.6667, 0.1667, 0.1628], ["Ga", 0.8333, 0.5, 0.1628], ["Ga", 0.0, 0.8333, 0.1628], ["Ga", 1.0, 0.3333, 0.1628], ["N", 0.0, 0.5, 0.1762], ["N", 0.1667, 0.8333, 0.1762], ["N", 0.0, 0.0, 0.1762], ["N", 0.1667, 0.3333, 0.1762], ["N", 0.3333, 0.6667, 0.1762], ["N", 0.3333, 0.1667, 0.1762], ["N", 0.5, 0.5, 0.1762], ["N", 0.6667, 0.8333, 0.1762], ["N", 0.5, 0.0, 0.1762], ["N", 0.6667, 0.3333, 0.1762], ["N", 0.8333, 0.6667, 0.1762], ["N", 0.8333, 0.1667, 0.1762], ["Ga", 0.0, 0.5, 0.2171], ["Ga", 0.1667, 0.8333, 0.2171], ["Ga", 0.0, 0.0, 0.2171], ["Ga", 0.1667, 0.3333, 0.2171], ["Ga", 0.3333, 0.6667, 0.2171], ["Ga", 0.3333, 0.1667, 0.2171], ["Ga", 0.5, 0.5, 0.2171], ["Ga", 0.6667, 0.8333, 0.2171], ["Ga", 0.5, 0.0, 0.2171], ["Ga", 0.6667, 0.3333, 0.2171], ["Ga", 0.8333, 0.6667, 0.2171], ["Ga", 0.8333, 0.1667, 0.2171], ["N", 0.1667, 0.6667, 0.2304], ["N", 0.3333, 1.0, 0.2304], ["N", 0.1667, 0.1667, 0.2304], ["N", 0.3333, 0.5, 0.2304], ["N", 0.5, 0.8333, 0.2304], ["N", 0.5, 0.3333, 0.2304], ["N", 0.6667, 0.6667, 0.2304], ["N", 0.8333, 1.0, 0.2304], ["N", 0.6667, 0.1667, 0.2304], ["N", 0.8333, 0.5, 0.2304], ["N", 0.0, 0.8333, 0.2304], ["N", 1.0, 0.3333, 0.2304], ["H", 0.3333, 1.0, 0.2518], ["H", 0.1667, 0.1667, 0.2518], ["H", 0.3333, 0.5, 0.2518], ["H", 0.5, 0.8333, 0.2518], ["H", 0.6667, 0.6667, 0.2518], ["H", 0.6667, 0.1667, 0.2518], ["H", 0.8333, 0.5, 0.2518], ["H", 0.0, 0.8333, 0.2518], ["H", 1.0, 0.3333, 0.2518], ["Si", 0.5107, 0.9191, 0.8679], ["O", 0.1872, 0.3584, 0.9602], ["O", 0.9865, 0.0853, 0.6713], ["Si", 0.2701, 0.8758, 0.8944], ["O", 0.7483, 0.0741, 0.6474], ["N", 0.9708, 0.1409, 0.6151], ["O", 0.7365, 0.5155, 0.9173], ["Al", 0.4924, 0.7073, 0.6518], ["O", 0.593, 0.9235, 0.8394], ["Si", 0.1381, 0.659, 0.7449], ["O", 0.6799, 0.3428, 0.9657], ["Si", 0.6579, 0.1957, 0.951], ["Al", 0.7347, 0.6453, 0.898], ["O", 0.073, 0.6876, 0.8121], ["O", 0.6816, 0.5427, 0.7121], ["N", 0.5004, 0.7159, 0.6149], ["Al", 0.6463, 0.4181, 0.7384], ["O", 0.8431, 0.1097, 0.9041], ["O", 0.7214, 0.0887, 0.7157], ["Si", 0.1665, 0.4354, 0.7766], ["N", 0.6174, 0.6628, 0.6673], ["Al", 0.0548, 0.835, 0.7499], ["Al", 0.1631, 0.1781, 0.6813], ["O", 0.8102, 0.3854, 0.6674], ["O", 0.8151, 0.8813, 0.6368], ["O", 0.9857, 0.8391, 0.7814], ["Si", 0.8731, 0.2362, 0.7929], ["N", 0.2155, 0.8216, 0.7596], ["Al", 0.3945, 0.6223, 0.7313], ["Si", 0.6279, 0.237, 0.8854], ["O", 0.5993, 0.3351, 0.8051], ["O", 0.3556, 0.3784, 0.8553], ["O", 0.654, 0.2943, 0.7169], ["N", 0.2973, 0.0143, 0.9116], ["O", 0.5165, 0.5326, 0.8105], ["O", 0.0116, 0.876, 0.833], ["Al", 0.4676, 0.3571, 0.7904], ["Si", 0.9489, 0.8882, 0.862], ["Al", 0.1553, 0.4759, 0.9376], ["Si", 0.8821, 0.8039, 0.9445], ["Al", 0.4539, 0.6569, 0.9003], ["O", 0.2282, 0.8459, 0.9624], ["O", 0.0577, 0.612, 0.6818], ["N", 0.5602, 0.8477, 0.8943], ["O", 0.1017, 0.5337, 0.7665], ["Al", 0.371, 0.0485, 0.6501], ["O", 0.205, 0.4877, 0.811], ["Al", 0.9061, 0.2781, 0.8946], ["Al", 0.3315, 0.3543, 0.7341], ["O", 0.5955, 0.7214, 0.7239], ["Al", 0.0551, 0.5283, 0.8211], ["N", 0.2615, 0.3297, 0.6566], ["N", 0.3272, 0.2997, 0.9091], ["O", 0.2654, 0.0933, 0.6729], ["N", 0.505, 0.4693, 0.9617], ["O", 0.2099, 0.2131, 0.7162], ["Al", 0.2578, 0.9785, 0.6983], ["Si", 0.3626, 0.88, 0.7406], ["Al", 0.7855, 0.2553, 0.7284], ["O", 0.3214, 0.5929, 0.8757], ["O", 0.948, 0.9429, 0.9638], ["O", 0.8676, 0.7874, 0.7311], ["O", 0.79, 0.3143, 0.8779], ["Si", 0.6777, 0.6529, 0.8029], ["N", 0.1851, 0.7145, 0.9088], ["Si", 0.8871, 0.0503, 0.6449], ["N", 0.88, 0.3812, 0.8088], ["Al", 0.6782, 0.0075, 0.7473], ["O", 0.5059, 0.0605, 0.9631], ["O", 0.9404, 0.3877, 0.7148], ["O", 0.6228, 0.2073, 0.9196], ["Si", 0.4417, 0.3859, 0.8823], ["O", 0.4181, 0.5003, 0.7079], ["Al", 0.6392, 0.2991, 0.68], ["O", 0.8263, 0.0979, 0.814], ["O", 0.3693, 0.1774, 0.6259], ["Si", 0.9593, 0.4397, 0.6827], ["Si", 0.7772, 0.7272, 0.6505], ["Al", 0.35, 0.4034, 0.9407], ["O", 0.5167, 0.8589, 0.6694], ["O", 0.7807, 0.1712, 0.9622], ["O", 0.0989, 0.8902, 0.7139], ["O", 0.5165, 0.3436, 0.6687], ["O", 0.2778, 0.8782, 0.6693], ["O", 0.5436, 0.5584, 0.8913], ["Si", 0.7446, 0.9483, 0.8299], ["Si", 0.4077, 0.3306, 0.6448], ["O", 0.7963, 0.6602, 0.966], ["Si", 0.1095, 0.7087, 0.9408], ["O", 0.3905, 0.009, 0.7211], ["O", 0.8625, 0.7321, 0.8736], ["O", 0.0808, 0.5511, 0.8573], ["O", 0.4763, 0.3561, 0.7528], ["Al", 0.668, 0.4902, 0.9495], ["O", 0.831, 0.9462, 0.8594], ["N", 0.7736, 0.8025, 0.9203], ["O", 0.0533, 0.3825, 0.6674], ["O", 0.0053, 0.7695, 0.9353], ["O", 0.1713, 0.4625, 0.6177], ["O", 0.3445, 0.5636, 0.9303], ["O", 0.0292, 0.2805, 0.7807], ["O", 0.0574, 0.3992, 0.909], ["O", 0.071, 0.0058, 0.882], ["O", 0.6675, 0.6563, 0.7691], ["Al", 0.3318, 0.4322, 0.823], ["O", 0.7671, 0.4444, 0.7637], ["O", 0.4833, 0.4484, 0.622], ["O", 0.9932, 0.6499, 0.7337], ["N", 0.8018, 0.607, 0.811], ["O", 0.7192, 0.8064, 0.815], ["O", 0.3043, 0.6047, 0.6625], ["O", 0.5445, 0.0794, 0.873], ["O", 0.4783, 0.9921, 0.6264], ["Al", 0.22, 0.1185, 0.8999], ["Si", 0.7364, 0.7814, 0.7463], ["Si", 0.5847, 0.0073, 0.6544], ["Al", 0.3357, 0.0242, 0.9485], ["Al", 0.7503, 0.9328, 0.9001], ["Si", 0.7643, 0.4386, 0.7978], ["O", 0.5006, 0.8943, 0.7548], ["N", 0.0759, 0.5628, 0.9589], ["Al", 0.9438, 0.7254, 0.7046], ["Si", 0.5848, 0.5987, 0.6993], ["O", 0.5438, 0.1188, 0.6685], ["N", 0.3016, 0.476, 0.7556], ["O", 0.7645, 0.9246, 0.7591], ["Si", 0.9733, 0.7527, 0.8093], ["O", 0.7882, 0.6385, 0.6248], ["O", 0.8908, 0.7448, 0.6729], ["O", 0.3004, 0.1411, 0.9645], ["O", 0.5447, 0.3195, 0.878], ["N", 0.2864, 0.7057, 0.7211], ["Al", 0.244, 0.711, 0.6813], ["N", 0.326, 0.8322, 0.8659], ["Si", 0.2141, 0.6483, 0.8751], ["O", 0.766, 0.1816, 0.7655], ["O", 0.2985, 0.2977, 0.8003], ["Si", 0.1976, 0.4378, 0.6504]]}, "structure_after_r2scan": {"lattice_angstrom": [[9.567, 5.524, 0.0], [-9.567, 5.524, 0.0], [0.0, 0.0, 47.858]], "sites_fractional": [["Ga", 0.006, 0.4974, 0.5823], ["Ga", 0.1662, 0.8351, 0.5805], ["Ga", 0.9935, 0.0139, 0.5876], ["Ga", 0.1558, 0.3276, 0.5901], ["Ga", 0.3467, 0.658, 0.5895], ["Ga", 0.342, 0.1741, 0.5864], ["Ga", 0.4997, 0.5205, 0.5899], ["Ga", 0.6452, 0.8165, 0.5867], ["Ga", 0.501, 0.9965, 0.5866], ["Ga", 0.6669, 0.3353, 0.5814], ["Ga", 0.8282, 0.6678, 0.5875], ["Ga", 0.8463, 0.1573, 0.588], ["N", 0.1724, 0.6684, 0.5753], ["N", 0.3351, 0.0016, 0.5737], ["N", 0.1728, 0.1688, 0.5737], ["N", 0.3282, 0.4897, 0.5719], ["N", 0.4924, 0.8368, 0.5704], ["N", 0.5035, 0.3322, 0.5713], ["N", 0.6684, 0.664, 0.5715], ["N", 0.8161, 0.9827, 0.5717], ["N", 0.6746, 0.1673, 0.5761], ["N", 0.8393, 0.5032, 0.5739], ["N", 0.9994, 0.8396, 0.5753], ["N", 0.9967, 0.3307, 0.5717], ["Ga", 0.1704, 0.6666, 0.532], ["Ga", 0.336, 0.0028, 0.532], ["Ga", 0.1684, 0.1687, 0.5331], ["Ga", 0.3336, 0.4982, 0.5328], ["Ga", 0.4997, 0.8334, 0.5316], ["Ga", 0.499, 0.3347, 0.5318], ["Ga", 0.6649, 0.6657, 0.5322], ["Ga", 0.8296, 0.9964, 0.5321], ["Ga", 0.6684, 0.1652, 0.533], ["Ga", 0.8339, 0.5014, 0.5317], ["Ga", 0.9974, 0.835, 0.5326], ["Ga", 0.0006, 0.3315, 0.5316], ["N", 0.0, 0.5, 0.5186], ["N", 0.1667, 0.8333, 0.5186], ["N", 0.0, 0.0, 0.5186], ["N", 0.1667, 0.3333, 0.5186], ["N", 0.3333, 0.6667, 0.5186], ["N", 0.3333, 0.1667, 0.5186], ["N", 0.5, 0.5, 0.5186], ["N", 0.6667, 0.8333, 0.5186], ["N", 0.5, 0.0, 0.5186], ["N", 0.6667, 0.3333, 0.5186], ["N", 0.8333, 0.6667, 0.5186], ["N", 0.8333, 0.1667, 0.5186], ["Ga", 0.0, 0.5, 0.4777], ["Ga", 0.1667, 0.8333, 0.4777], ["Ga", 0.0, 0.0, 0.4777], ["Ga", 0.1667, 0.3333, 0.4777], ["Ga", 0.3333, 0.6667, 0.4777], ["Ga", 0.3333, 0.1667, 0.4777], ["Ga", 0.5, 0.5, 0.4777], ["Ga", 0.6667, 0.8333, 0.4777], ["Ga", 0.5, 0.0, 0.4777], ["Ga", 0.6667, 0.3333, 0.4777], ["Ga", 0.8333, 0.6667, 0.4777], ["Ga", 0.8333, 0.1667, 0.4777], ["N", 0.1667, 0.6667, 0.4644], ["N", 0.3333, 1.0, 0.4644], ["N", 0.1667, 0.1667, 0.4644], ["N", 0.3333, 0.5, 0.4644], ["N", 0.5, 0.8333, 0.4644], ["N", 0.5, 0.3333, 0.4644], ["N", 0.6667, 0.6667, 0.4644], ["N", 0.8333, 1.0, 0.4644], ["N", 0.6667, 0.1667, 0.4644], ["N", 0.8333, 0.5, 0.4644], ["N", 0.0, 0.8333, 0.4644], ["N", 1.0, 0.3333, 0.4644], ["Ga", 0.1667, 0.6667, 0.4235], ["Ga", 0.3333, 1.0, 0.4235], ["Ga", 0.1667, 0.1667, 0.4235], ["Ga", 0.3333, 0.5, 0.4235], ["Ga", 0.5, 0.8333, 0.4235], ["Ga", 0.5, 0.3333, 0.4235], ["Ga", 0.6667, 0.6667, 0.4235], ["Ga", 0.8333, 1.0, 0.4235], ["Ga", 0.6667, 0.1667, 0.4235], ["Ga", 0.8333, 0.5, 0.4235], ["Ga", 0.0, 0.8333, 0.4235], ["Ga", 1.0, 0.3333, 0.4235], ["N", 0.0, 0.5, 0.4101], ["N", 0.1667, 0.8333, 0.4101], ["N", 0.0, 0.0, 0.4101], ["N", 0.1667, 0.3333, 0.4101], ["N", 0.3333, 0.6667, 0.4101], ["N", 0.3333, 0.1667, 0.4101], ["N", 0.5, 0.5, 0.4101], ["N", 0.6667, 0.8333, 0.4101], ["N", 0.5, 0.0, 0.4101], ["N", 0.6667, 0.3333, 0.4101], ["N", 0.8333, 0.6667, 0.4101], ["N", 0.8333, 0.1667, 0.4101], ["Ga", 0.0, 0.5, 0.3692], ["Ga", 0.1667, 0.8333, 0.3692], ["Ga", 0.0, 0.0, 0.3692], ["Ga", 0.1667, 0.3333, 0.3692], ["Ga", 0.3333, 0.6667, 0.3692], ["Ga", 0.3333, 0.1667, 0.3692], ["Ga", 0.5, 0.5, 0.3692], ["Ga", 0.6667, 0.8333, 0.3692], ["Ga", 0.5, 0.0, 0.3692], ["Ga", 0.6667, 0.3333, 0.3692], ["Ga", 0.8333, 0.6667, 0.3692], ["Ga", 0.8333, 0.1667, 0.3692], ["N", 0.1667, 0.6667, 0.3558], ["N", 0.3333, 1.0, 0.3558], ["N", 0.1667, 0.1667, 0.3558], ["N", 0.3333, 0.5, 0.3558], ["N", 0.5, 0.8333, 0.3558], ["N", 0.5, 0.3333, 0.3558], ["N", 0.6667, 0.6667, 0.3558], ["N", 0.8333, 1.0, 0.3558], ["N", 0.6667, 0.1667, 0.3558], ["N", 0.8333, 0.5, 0.3558], ["N", 0.0, 0.8333, 0.3558], ["N", 1.0, 0.3333, 0.3558], ["H", 0.3333, 1.0, 0.3345], ["H", 0.1667, 0.1667, 0.3345], ["H", 0.3333, 0.5, 0.3345], ["H", 0.5, 0.8333, 0.3345], ["H", 0.6667, 0.6667, 0.3345], ["H", 0.6667, 0.1667, 0.3345], ["H", 0.8333, 0.5, 0.3345], ["H", 0.0, 0.8333, 0.3345], ["H", 1.0, 0.3333, 0.3345], ["Ga", 0.0062, 0.5066, 0.9955], ["Ga", 0.1731, 0.8356, 0.0003], ["Ga", 0.9995, 0.9962, 0.9981], ["Ga", 0.1635, 0.3316, 0.9977], ["Ga", 0.3291, 0.6636, 0.0045], ["Ga", 0.3308, 0.1695, 0.0], ["Ga", 0.4972, 0.4957, 0.9975], ["Ga", 0.6711, 0.8348, 0.0049], ["Ga", 0.4996, 0.0078, 0.0013], ["Ga", 0.6659, 0.3353, 0.0039], ["Ga", 0.8325, 0.6671, 0.0023], ["Ga", 0.8286, 0.1699, 0.9984], ["N", 0.1677, 0.6688, 0.0145], ["N", 0.3333, 0.0011, 0.0145], ["N", 0.1601, 0.1659, 0.0128], ["N", 0.3319, 0.4989, 0.0129], ["N", 0.5002, 0.8356, 0.0112], ["N", 0.4974, 0.3318, 0.015], ["N", 0.6628, 0.6659, 0.0144], ["N", 0.8343, 0.0053, 0.0128], ["N", 0.6658, 0.1672, 0.0151], ["N", 0.839, 0.5024, 0.0134], ["N", 0.0042, 0.8326, 0.0132], ["N", 0.9982, 0.3359, 0.0111], ["Ga", 0.1648, 0.6666, 0.0548], ["Ga", 0.3328, 0.0006, 0.0546], ["Ga", 0.1656, 0.1667, 0.0535], ["Ga", 0.3332, 0.4979, 0.0541], ["Ga", 0.4997, 0.8344, 0.0549], ["Ga", 0.4989, 0.3325, 0.0547], ["Ga", 0.6653, 0.6647, 0.0549], ["Ga", 0.8357, 0.003, 0.0542], ["Ga", 0.6672, 0.167, 0.055], ["Ga", 0.8356, 0.5005, 0.0541], ["Ga", 0.0013, 0.834, 0.054], ["Ga", 0.0001, 0.3344, 0.0526], ["N", 0.0, 0.5, 0.0676], ["N", 0.1667, 0.8333, 0.0676], ["N", 0.0, 0.0, 0.0676], ["N", 0.1667, 0.3333, 0.0676], ["N", 0.3333, 0.6667, 0.0676], ["N", 0.3333, 0.1667, 0.0676], ["N", 0.5, 0.5, 0.0676], ["N", 0.6667, 0.8333, 0.0676], ["N", 0.5, 0.0, 0.0676], ["N", 0.6667, 0.3333, 0.0676], ["N", 0.8333, 0.6667, 0.0676], ["N", 0.8333, 0.1667, 0.0676], ["Ga", 0.0, 0.5, 0.1085], ["Ga", 0.1667, 0.8333, 0.1085], ["Ga", 0.0, 0.0, 0.1085], ["Ga", 0.1667, 0.3333, 0.1085], ["Ga", 0.3333, 0.6667, 0.1085], ["Ga", 0.3333, 0.1667, 0.1085], ["Ga", 0.5, 0.5, 0.1085], ["Ga", 0.6667, 0.8333, 0.1085], ["Ga", 0.5, 0.0, 0.1085], ["Ga", 0.6667, 0.3333, 0.1085], ["Ga", 0.8333, 0.6667, 0.1085], ["Ga", 0.8333, 0.1667, 0.1085], ["N", 0.1667, 0.6667, 0.1219], ["N", 0.3333, 1.0, 0.1219], ["N", 0.1667, 0.1667, 0.1219], ["N", 0.3333, 0.5, 0.1219], ["N", 0.5, 0.8333, 0.1219], ["N", 0.5, 0.3333, 0.1219], ["N", 0.6667, 0.6667, 0.1219], ["N", 0.8333, 1.0, 0.1219], ["N", 0.6667, 0.1667, 0.1219], ["N", 0.8333, 0.5, 0.1219], ["N", 0.0, 0.8333, 0.1219], ["N", 1.0, 0.3333, 0.1219], ["Ga", 0.1667, 0.6667, 0.1628], ["Ga", 0.3333, 1.0, 0.1628], ["Ga", 0.1667, 0.1667, 0.1628], ["Ga", 0.3333, 0.5, 0.1628], ["Ga", 0.5, 0.8333, 0.1628], ["Ga", 0.5, 0.3333, 0.1628], ["Ga", 0.6667, 0.6667, 0.1628], ["Ga", 0.8333, 1.0, 0.1628], ["Ga", 0.6667, 0.1667, 0.1628], ["Ga", 0.8333, 0.5, 0.1628], ["Ga", 0.0, 0.8333, 0.1628], ["Ga", 1.0, 0.3333, 0.1628], ["N", 0.0, 0.5, 0.1762], ["N", 0.1667, 0.8333, 0.1762], ["N", 0.0, 0.0, 0.1762], ["N", 0.1667, 0.3333, 0.1762], ["N", 0.3333, 0.6667, 0.1762], ["N", 0.3333, 0.1667, 0.1762], ["N", 0.5, 0.5, 0.1762], ["N", 0.6667, 0.8333, 0.1762], ["N", 0.5, 0.0, 0.1762], ["N", 0.6667, 0.3333, 0.1762], ["N", 0.8333, 0.6667, 0.1762], ["N", 0.8333, 0.1667, 0.1762], ["Ga", 0.0, 0.5, 0.2171], ["Ga", 0.1667, 0.8333, 0.2171], ["Ga", 0.0, 0.0, 0.2171], ["Ga", 0.1667, 0.3333, 0.2171], ["Ga", 0.3333, 0.6667, 0.2171], ["Ga", 0.3333, 0.1667, 0.2171], ["Ga", 0.5, 0.5, 0.2171], ["Ga", 0.6667, 0.8333, 0.2171], ["Ga", 0.5, 0.0, 0.2171], ["Ga", 0.6667, 0.3333, 0.2171], ["Ga", 0.8333, 0.6667, 0.2171], ["Ga", 0.8333, 0.1667, 0.2171], ["N", 0.1667, 0.6667, 0.2304], ["N", 0.3333, 1.0, 0.2304], ["N", 0.1667, 0.1667, 0.2304], ["N", 0.3333, 0.5, 0.2304], ["N", 0.5, 0.8333, 0.2304], ["N", 0.5, 0.3333, 0.2304], ["N", 0.6667, 0.6667, 0.2304], ["N", 0.8333, 1.0, 0.2304], ["N", 0.6667, 0.1667, 0.2304], ["N", 0.8333, 0.5, 0.2304], ["N", 0.0, 0.8333, 0.2304], ["N", 1.0, 0.3333, 0.2304], ["H", 0.3333, 1.0, 0.2518], ["H", 0.1667, 0.1667, 0.2518], ["H", 0.3333, 0.5, 0.2518], ["H", 0.5, 0.8333, 0.2518], ["H", 0.6667, 0.6667, 0.2518], ["H", 0.6667, 0.1667, 0.2518], ["H", 0.8333, 0.5, 0.2518], ["H", 0.0, 0.8333, 0.2518], ["H", 1.0, 0.3333, 0.2518], ["Si", 0.5042, 0.9077, 0.8667], ["O", 0.1793, 0.3485, 0.9597], ["O", 0.0, 0.0839, 0.6699], ["Si", 0.2659, 0.8658, 0.8936], ["O", 0.7582, 0.0726, 0.6454], ["N", 0.9794, 0.1437, 0.6139], ["O", 0.728, 0.5031, 0.9163], ["Al", 0.5031, 0.6998, 0.6511], ["O", 0.5889, 0.9136, 0.8384], ["Si", 0.1407, 0.6531, 0.7436], ["O", 0.6748, 0.3349, 0.9648], ["Si", 0.6526, 0.1876, 0.9501], ["Al", 0.7251, 0.6318, 0.897], ["O", 0.0719, 0.6737, 0.8112], ["O", 0.6958, 0.5444, 0.7118], ["N", 0.503, 0.6927, 0.6133], ["Al", 0.6582, 0.4166, 0.738], ["O", 0.8337, 0.097, 0.9028], ["O", 0.7271, 0.0802, 0.7152], ["Si", 0.1646, 0.4266, 0.7748], ["N", 0.6313, 0.6615, 0.6671], ["Al", 0.0647, 0.8339, 0.7503], ["Al", 0.1762, 0.1766, 0.68], ["O", 0.8202, 0.3739, 0.6671], ["O", 0.8278, 0.8819, 0.6356], ["O", 0.984, 0.8238, 0.781], ["Si", 0.8738, 0.225, 0.7923], ["N", 0.219, 0.8147, 0.7587], ["Al", 0.3991, 0.6163, 0.7311], ["Si", 0.6193, 0.2248, 0.8843], ["O", 0.6013, 0.3186, 0.8035], ["O", 0.3478, 0.3657, 0.8539], ["O", 0.6676, 0.2926, 0.7167], ["N", 0.2944, 0.0054, 0.9106], ["O", 0.5137, 0.5147, 0.8089], ["O", 0.0069, 0.8616, 0.8325], ["Al", 0.4694, 0.3399, 0.7893], ["Si", 0.9414, 0.8727, 0.8613], ["Al", 0.1479, 0.4666, 0.9371], ["Si", 0.872, 0.793, 0.9437], ["Al", 0.4463, 0.6456, 0.8994], ["O", 0.2239, 0.8378, 0.9617], ["O", 0.0713, 0.5987, 0.6788], ["N", 0.5528, 0.8352, 0.8929], ["O", 0.101, 0.5251, 0.7646], ["Al", 0.3799, 0.0421, 0.6501], ["O", 0.2032, 0.4737, 0.8096], ["Al", 0.8958, 0.2659, 0.8944], ["Al", 0.3403, 0.3509, 0.7336], ["O", 0.6014, 0.7196, 0.7241], ["Al", 0.0538, 0.5146, 0.8206], ["N", 0.2747, 0.3255, 0.654], ["N", 0.3167, 0.2874, 0.908], ["O", 0.2727, 0.0864, 0.6719], ["N", 0.4955, 0.4563, 0.9607], ["O", 0.2222, 0.213, 0.7146], ["Al", 0.2622, 0.9722, 0.6981], ["Si", 0.3669, 0.8734, 0.7402], ["Al", 0.7959, 0.2481, 0.7279], ["O", 0.3123, 0.58, 0.8754], ["O", 0.9314, 0.9298, 0.9638], ["O", 0.8714, 0.7936, 0.731], ["O", 0.7819, 0.3022, 0.8769], ["Si", 0.6754, 0.6381, 0.8027], ["N", 0.1757, 0.7048, 0.908], ["Si", 0.899, 0.0514, 0.644], ["N", 0.8813, 0.3687, 0.8081], ["Al", 0.6806, 0.0018, 0.7473], ["O", 0.5009, 0.054, 0.9627], ["O", 0.9522, 0.3778, 0.7139], ["O", 0.6159, 0.1961, 0.9188], ["Si", 0.432, 0.3735, 0.8813], ["O", 0.4292, 0.4984, 0.7073], ["Al", 0.6505, 0.2927, 0.6802], ["O", 0.8247, 0.0832, 0.8126], ["O", 0.3796, 0.1701, 0.6252], ["Si", 0.9713, 0.4299, 0.6819], ["Si", 0.7911, 0.7284, 0.6504], ["Al", 0.3406, 0.3922, 0.9394], ["O", 0.5299, 0.8538, 0.6671], ["O", 0.7756, 0.1637, 0.9617], ["O", 0.1042, 0.8926, 0.7142], ["O", 0.5278, 0.3355, 0.6685], ["O", 0.2868, 0.872, 0.6693], ["O", 0.5344, 0.5457, 0.8904], ["Si", 0.7393, 0.9348, 0.829], ["Si", 0.4226, 0.3248, 0.6443], ["O", 0.7878, 0.6484, 0.9651], ["Si", 0.1029, 0.7011, 0.9401], ["O", 0.3965, 0.0022, 0.7203], ["O", 0.851, 0.7155, 0.8722], ["O", 0.0732, 0.5378, 0.8569], ["O", 0.4853, 0.3516, 0.7516], ["Al", 0.6598, 0.4795, 0.9484], ["O", 0.8248, 0.9327, 0.8588], ["N", 0.7657, 0.7898, 0.919], ["O", 0.0625, 0.3692, 0.666], ["O", 0.9995, 0.7635, 0.9354], ["O", 0.1854, 0.4663, 0.6175], ["O", 0.3363, 0.5529, 0.9296], ["O", 0.0283, 0.2702, 0.7789], ["O", 0.0444, 0.3866, 0.9095], ["O", 0.0637, 0.9894, 0.8816], ["O", 0.6715, 0.6485, 0.7688], ["Al", 0.3275, 0.4127, 0.8206], ["O", 0.7773, 0.4431, 0.7636], ["O", 0.5101, 0.4377, 0.6212], ["O", 0.9989, 0.6481, 0.7313], ["N", 0.7993, 0.593, 0.8111], ["O", 0.7114, 0.7901, 0.815], ["O", 0.3172, 0.5997, 0.6623], ["O", 0.5367, 0.0677, 0.8718], ["O", 0.4864, 0.9857, 0.6257], ["Al", 0.2122, 0.1056, 0.899], ["Si", 0.7395, 0.7789, 0.7474], ["Si", 0.5956, 0.0042, 0.6536], ["Al", 0.3305, 0.015, 0.9475], ["Al", 0.7433, 0.9205, 0.8984], ["Si", 0.7665, 0.4269, 0.7975], ["O", 0.5042, 0.8879, 0.7546], ["N", 0.0712, 0.556, 0.9586], ["Al", 0.9426, 0.7305, 0.7056], ["Si", 0.5964, 0.5998, 0.6996], ["O", 0.5543, 0.1139, 0.6678], ["N", 0.302, 0.4674, 0.7544], ["O", 0.7646, 0.9197, 0.7606], ["Si", 0.9706, 0.7374, 0.809], ["O", 0.8004, 0.6407, 0.6242], ["O", 0.908, 0.7457, 0.6719], ["O", 0.2877, 0.1255, 0.964], ["O", 0.5345, 0.3058, 0.877], ["N", 0.2923, 0.7005, 0.7203], ["Al", 0.2528, 0.704, 0.6811], ["N", 0.3186, 0.8206, 0.865], ["Si", 0.2069, 0.6371, 0.8745], ["O", 0.7682, 0.1753, 0.7648], ["O", 0.2994, 0.2773, 0.7986], ["Si", 0.2103, 0.4348, 0.6501]]}, "definitions": "The barrier for holes is the channel's valence edge less the insulator's, and that for electrons is the insulator's conduction edge less the channel's. By our own rule, the glass's valence edge passes over one filled level for every 20 anions, which in oxides usually puts it 0.2 to 0.7 eV under the highest, and with nitrogen can put it further. Its conduction edge passes over up to as many empty levels that are spread over fewer than ten atoms.", "run_times": ["r²SCAN and HSE06 on the channel's crystal (4 atoms): 11 s on 16 vCPUs (Intel Xeon).", "melt, quench and vibrations of the glass with PET-MAD, 6 runs (124 atoms): 2,225 to 3,241 s each on 4 vCPUs (AMD EPYC).", "r²SCAN relaxation of the glass in the DFT code, 6 runs (124 atoms): 115 to 308 s each on 16 vCPUs (AMD EPYC, Intel Xeon).", "levels of the glass in the DFT code, once with HSE06 and twice with dielectric-dependent PBE0, 6 runs (124 atoms): 202 to 381 s each on 16 vCPUs (AMD EPYC, Intel Xeon).", "melt and quench of the insulator on the channel with PET-MAD, 10 runs (306 atoms): 886 to 4,164 s each on 16 vCPUs (AMD EPYC, Intel Xeon).", "r²SCAN relaxation of the stack in the DFT code, 10 runs (396 atoms): 277 to 1,438 s each on 16 vCPUs (AMD EPYC, Intel Xeon)."]}